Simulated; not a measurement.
{"formula": "CdZnS2", "space_group": "Pna2_1", "property": "band gap under pressure", "method": {"name": "r²SCAN, from cells of slightly less and more volume with the shape and atoms relaxed, at 0 K", "program": "dft", "known_error": "In our tests of r²SCAN on nine mostly stiff crystals without moments, the gap's dE/d ln V was on average 1.0 eV from the measured one and its dE/dP 7 meV per GPa, though a soft crystal's error per GPa can be many times that."}, "notes": ["The remaining notes are on the crystal's structure and ground state.", "The gap in r²SCAN is typically 20 to 30% too narrow, by our tests."], "structure": {"cell": {"a": 6.866, "b": 7.988, "c": 6.5}, "sites": [["Cd", "4a", 0.0876, 0.1235, 0], ["Zn", "4a", 0.0781, 0.6261, -0.0003], ["S", "4a", 0.0678, 0.6115, 0.6402], ["S", "4a", 0.097, 0.1386, 0.6083]], "relaxed_in": "r²SCAN", "starting_structure": "a calculated one from the Alexandria database"}, "values": {"gap_slope_with_pressure_meV_per_GPa": 46.8, "gap_slope_with_log_volume_eV": -3.22, "least_direct_gap_slope_with_log_volume_eV": -3.22, "hydrostatic_bulk_modulus_GPa": 68.8}, "measured": ["Measured on Cd0.5Zn0.5S (alloy): pressure slope of the gap 53 meV/GPa."], "ground_state": {"method": "r²SCAN", "program": "dft", "energy_above_hull_meV_per_atom": 6, "band_gap_eV": 2.07, "magnetic_order": "none"}, "notes_on_the_results": {"notes": ["With 2% less and more volume (steps of 0.02 in ln V), and the shape and atoms relaxed, the pressure changes by +1.44 and −1.32 GPa, which is a bulk modulus of 68.8 GPa. Each 1% of volume changes a by 0.36%, b by 0.33% and c by 0.32%.", "The r²SCAN gap changes by +64 meV when squeezed and by −65 meV when stretched, so dE/d ln V is −3.22 eV and dE/dP is 46.8 meV per GPa.", "The gap stays direct, so the least direct gap has nearly the same slope."]}, "run_times": {"this_property": ["r²SCAN relaxation in a fixed cell, 6 runs (16 atoms, 120 k-points): from 18 s (1 step) to 38 s (4 steps) on 16 vCPUs (AMD EPYC), summing to 2.9 min.", "r²SCAN single point with band energies, 3 runs (16 atoms, 36 k-points, bands at 46 k-points): 13 to 16 s each on 16 vCPUs (AMD EPYC), summing to 44 s.", "Together these used 57 vCPU-minutes."]}}